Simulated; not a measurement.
{"formula": "CuZnCr4Se8", "space_group": "F-43m", "property": "Bader charges", "method": {"name": "r²SCAN, with Bader's analysis of the density", "program": "our DFT code", "known_error": "In our tests on over 100 crystals, our DFT code's and VASP's mean charges of an element differed by 0.01 e in the median, and by about 0.3 e at most, in perchlorates, where our DFT code's match a calculation with all the electrons."}, "notes": ["A Bader charge is not an oxidation state: in a salt it's usually smaller, and in an alloy it also counts how the atoms share the space.", "Our own script averages the atoms' charges, and gives any maximum of the density on a bond between two like atoms of a non-metal or metalloid to those atoms.", "Electrons between the atoms, as in an electride, count as an atom's unless the density has a maximum there.", "The remaining notes are on the crystal's structure and ground state.", "Without a U, r²SCAN can turn an insulating sulfide or selenide with moments into a metal, as r²SCAN did GaV₄S₈ in our tests, though most such metals had no gap in HSE06 either.", "r²SCAN can give a metal moments that are too large, or that the real one lacks, and can choose the wrong order."], "values": {"mean_charges_e": {"Cu": 0.5, "Zn": 0.84, "Cr": 1.26, "Se": -0.8}, "mean_basin_volumes_Å3": {"Cu": 15.2, "Zn": 14.7, "Cr": 10.6, "Se": 26.7}}, "structure": {"cell": {"a": 10.459}, "sites": [["Cu", "4a", 0, 0, 0], ["Zn", "4c", 0.25, 0.25, 0.25], ["Cr", "16e", 0.6265, 0.6265, 0.6265], ["Se", "16e", 0.3843, 0.3843, 0.3843], ["Se", "16e", 0.8677, 0.8677, 0.8677]], "relaxed_in": "r²SCAN", "starting_structure": "a calculated one from the Materials Project"}, "ground_state": {"method": "r²SCAN", "program": "our DFT code", "energy_above_hull_meV_per_atom": 5, "magnetic_order": "ferromagnetic"}, "notes_on_the_results": {"notes": ["The remaining notes are on the crystal's structure and ground state.", "The ground state's Fermi level lies about 0.3 eV below a gap of about 0.6 eV, with 1 hole between them for every 14 atoms."]}, "run_times": {"this_property": ["Our DFT code, r²SCAN single point with Bader charges (14 atoms, 8×8×8 k-mesh, spin-polarised): 42 s on 16 vCPUs (AMD EPYC)."]}}